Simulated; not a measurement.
{"series": "Ions by the loss of Cl from SiFClX, in the gas", "what_changes": "the ligand X", "about": "These values are gathered from the members' own records, and the series may have further members that aren't given here. A pair of members is compared in the methods that have both. The methods disagree on it if two put it in opposite orders, each by more than any stated margin, and it's otherwise too close to tell if one is within that margin. Signs are counted likewise. A percentage is null where the mean size is within the margin. Agreement between methods doesn't show that they're right.", "quantities": [{"quantity": "the threshold at 0 K of dissociative attachment, with the electron on what is lost, in eV", "methods_and_checks": ["A threshold is the least energy that an electron has to bring for the parts at rest, with no barrier or resonance calculated, and a negative one means that the step gives out energy. Single points in PySCF, in a triple-zeta basis with diffuse functions (quadruple zeta for CCSD(T)), on ωB97X-D3(BJ) structures, with a shared spin–orbit shift and, unless the value is vertical, zero-point energy. A member may never have been made. Each ion has the lowest form that any start reached. Other isomers weren't searched for, and may lie lower. Thresholds of attachment aren't checked against measurements."], "members": [{"member": "e⁻ + SiHFCl → SiHF + Cl⁻ (X = H)", "ωB97M-V": -0.32, "PBE0-D3(BJ)": 0.05, "r²SCAN-D4": 0.18, "B2GP-PLYP-D3(BJ)": -0.11, "CCSD(T)": -0.2}, {"member": "e⁻ + SiFClBr → SiFBr + Cl⁻ (X = Br)", "ωB97M-V": -0.95, "PBE0-D3(BJ)": -0.59, "r²SCAN-D4": -0.48, "B2GP-PLYP-D3(BJ)": -0.74, "CCSD(T)": -0.8}, {"member": "e⁻ + SiFClI → SiFI + Cl⁻ (X = I)", "ωB97M-V": -0.86, "PBE0-D3(BJ)": -0.52, "r²SCAN-D4": -0.43, "B2GP-PLYP-D3(BJ)": -0.66, "CCSD(T)": -0.73}], "agreement": {"margin": 0.05, "all methods": {"on_each_member's_sign": {"agree": 2, "disagree": 1}, "on_each_pair's_order": {"agree": 2, "disagree": 0, "too_close_to_tell": 1}}, "PBE0-D3(BJ) against ωB97M-V": {"on_each_member's_sign": {"agree": 2, "disagree": 0, "too_close_to_tell": 1}, "on_each_pair's_order": {"agree": 3, "disagree": 0}, "mean_difference": 0.357, "mean_absolute_difference_as_percent_of_the_mean_size": 50.2, "mean_absolute_difference_in_changes_between_members_as_percent_of_their_mean_size": 4.8}, "r²SCAN-D4 against ωB97M-V": {"on_each_member's_sign": {"agree": 2, "disagree": 1}, "on_each_pair's_order": {"agree": 2, "disagree": 0, "too_close_to_tell": 1}, "mean_difference": 0.467, "mean_absolute_difference_as_percent_of_the_mean_size": 65.7, "mean_absolute_difference_in_changes_between_members_as_percent_of_their_mean_size": 11.1}, "B2GP-PLYP-D3(BJ) against ωB97M-V": {"on_each_member's_sign": {"agree": 3, "disagree": 0}, "on_each_pair's_order": {"agree": 3, "disagree": 0}, "mean_difference": 0.207, "mean_absolute_difference_as_percent_of_the_mean_size": 29.1, "mean_absolute_difference_in_changes_between_members_as_percent_of_their_mean_size": 1.6}, "CCSD(T) against ωB97M-V": {"on_each_member's_sign": {"agree": 3, "disagree": 0}, "on_each_pair's_order": {"agree": 3, "disagree": 0}, "mean_difference": 0.133, "mean_absolute_difference_as_percent_of_the_mean_size": 18.8, "mean_absolute_difference_in_changes_between_members_as_percent_of_their_mean_size": 4.8}}}, {"quantity": "the threshold at 0 K of dissociative ionisation, in eV", "methods_and_checks": ["A threshold is the least energy that an electron has to bring for the parts at rest, with no barrier or resonance calculated, and a negative one means that the step gives out energy. Single points in PySCF, in a triple-zeta basis with diffuse functions (quadruple zeta for CCSD(T)), on ωB97X-D3(BJ) structures, with a shared spin–orbit shift and, unless the value is vertical, zero-point energy. A member may never have been made. Each ion has the lowest form that any start reached. Other isomers weren't searched for, and may lie lower. The check that follows covers only the members that are marked as within it. On 16 measured thresholds of dissociative ionisation (of halomethanes, three hydrides and three carbonyls), ωB97M-V is off by a mean of 0.25 eV (2.1%), which passes the limit of 3% that was set beforehand, as do its trends."], "members": [{"member": "e⁻ + SiHFCl → SiHF⁺ + Cl + 2 e⁻ (X = H)", "ωB97M-V": 12.71, "PBE0-D3(BJ)": 12.89, "r²SCAN-D4": 12.96, "B2GP-PLYP-D3(BJ)": 12.72, "CCSD(T)": 12.81}, {"member": "e⁻ + SiFClBr → SiFBr⁺ + Cl + 2 e⁻ (X = Br)", "ωB97M-V": 12.52, "PBE0-D3(BJ)": 12.65, "r²SCAN-D4": 12.68, "B2GP-PLYP-D3(BJ)": 12.52, "CCSD(T)": 12.59}, {"member": "e⁻ + SiFClI → SiFI⁺ + Cl + 2 e⁻ (X = I)", "ωB97M-V": 12.2, "PBE0-D3(BJ)": 12.32, "r²SCAN-D4": 12.35, "B2GP-PLYP-D3(BJ)": 12.18, "CCSD(T)": 12.22}], "agreement": {"margin": 0.05, "all methods": {"on_each_member's_sign": {"agree": 3, "disagree": 0}, "on_each_pair's_order": {"agree": 3, "disagree": 0}}, "PBE0-D3(BJ) against ωB97M-V": {"on_each_member's_sign": {"agree": 3, "disagree": 0}, "on_each_pair's_order": {"agree": 3, "disagree": 0}, "mean_difference": 0.143, "mean_absolute_difference_as_percent_of_the_mean_size": 1.1, "mean_absolute_difference_in_changes_between_members_as_percent_of_their_mean_size": 11.8}, "r²SCAN-D4 against ωB97M-V": {"on_each_member's_sign": {"agree": 3, "disagree": 0}, "on_each_pair's_order": {"agree": 3, "disagree": 0}, "mean_difference": 0.187, "mean_absolute_difference_as_percent_of_the_mean_size": 1.5, "mean_absolute_difference_in_changes_between_members_as_percent_of_their_mean_size": 19.6}, "B2GP-PLYP-D3(BJ) against ωB97M-V": {"on_each_member's_sign": {"agree": 3, "disagree": 0}, "on_each_pair's_order": {"agree": 3, "disagree": 0}, "mean_difference": -0.00333, "mean_absolute_difference_as_percent_of_the_mean_size": 0.1, "mean_absolute_difference_in_changes_between_members_as_percent_of_their_mean_size": 5.9}, "CCSD(T) against ωB97M-V": {"on_each_member's_sign": {"agree": 3, "disagree": 0}, "on_each_pair's_order": {"agree": 3, "disagree": 0}, "mean_difference": 0.0633, "mean_absolute_difference_as_percent_of_the_mean_size": 0.5, "mean_absolute_difference_in_changes_between_members_as_percent_of_their_mean_size": 15.7}}}, {"quantity": "the threshold at 0 K of dissociative attachment, with the electron on what remains, in eV", "methods_and_checks": ["A threshold is the least energy that an electron has to bring for the parts at rest, with no barrier or resonance calculated, and a negative one means that the step gives out energy. Single points in PySCF, in a triple-zeta basis with diffuse functions (quadruple zeta for CCSD(T)), on ωB97X-D3(BJ) structures, with a shared spin–orbit shift and, unless the value is vertical, zero-point energy. A member may never have been made. Each ion has the lowest form that any start reached. Other isomers weren't searched for, and may lie lower. Thresholds of attachment aren't checked against measurements."], "members": [{"member": "e⁻ + SiHFCl → SiHF⁻ + Cl (X = H)", "ωB97M-V": 2.65, "PBE0-D3(BJ)": 2.69, "r²SCAN-D4": 2.78, "B2GP-PLYP-D3(BJ)": 2.72, "CCSD(T)": 2.64}, {"member": "e⁻ + SiFClBr → SiFBr⁻ + Cl (X = Br)", "ωB97M-V": 1.81, "PBE0-D3(BJ)": 1.87, "r²SCAN-D4": 1.99, "B2GP-PLYP-D3(BJ)": 1.86, "CCSD(T)": 1.8}, {"member": "e⁻ + SiFClI → SiFI⁻ + Cl (X = I)", "ωB97M-V": 1.65, "PBE0-D3(BJ)": 1.72, "r²SCAN-D4": 1.82, "B2GP-PLYP-D3(BJ)": 1.71, "CCSD(T)": 1.64}], "agreement": {"margin": 0.05, "all methods": {"on_each_member's_sign": {"agree": 3, "disagree": 0}, "on_each_pair's_order": {"agree": 3, "disagree": 0}}, "PBE0-D3(BJ) against ωB97M-V": {"on_each_member's_sign": {"agree": 3, "disagree": 0}, "on_each_pair's_order": {"agree": 3, "disagree": 0}, "mean_difference": 0.0567, "mean_absolute_difference_as_percent_of_the_mean_size": 2.8, "mean_absolute_difference_in_changes_between_members_as_percent_of_their_mean_size": 3.0}, "r²SCAN-D4 against ωB97M-V": {"on_each_member's_sign": {"agree": 3, "disagree": 0}, "on_each_pair's_order": {"agree": 3, "disagree": 0}, "mean_difference": 0.16, "mean_absolute_difference_as_percent_of_the_mean_size": 7.9, "mean_absolute_difference_in_changes_between_members_as_percent_of_their_mean_size": 5.0}, "B2GP-PLYP-D3(BJ) against ωB97M-V": {"on_each_member's_sign": {"agree": 3, "disagree": 0}, "on_each_pair's_order": {"agree": 3, "disagree": 0}, "mean_difference": 0.06, "mean_absolute_difference_as_percent_of_the_mean_size": 2.9, "mean_absolute_difference_in_changes_between_members_as_percent_of_their_mean_size": 2.0}, "CCSD(T) against ωB97M-V": {"on_each_member's_sign": {"agree": 3, "disagree": 0}, "on_each_pair's_order": {"agree": 3, "disagree": 0}, "mean_difference": -0.01, "mean_absolute_difference_as_percent_of_the_mean_size": 0.5, "mean_absolute_difference_in_changes_between_members_as_percent_of_their_mean_size": 0.0}}}]}